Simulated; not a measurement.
{"formula": "Ag2Mo3Te3O16", "space_group": "C2", "property": "Seebeck coefficient against doping and temperature", "of": {"carriers": "electrons"}, "method": {"name": "Boltzmann equation at a constant relaxation time, on r²SCAN's bands with spin–orbit coupling", "program": "The DFT code and BoltzTraP2 26.3.1", "known_error": "In our only tests with gaps over 1 eV in r²SCAN, on three oxides and TiCoSb, whose gaps reach 2.2 eV, it fell short of all 14 measured coefficients, typically by a third."}, "notes": ["BoltzTraP2 interpolated the bands from 88 k-points that symmetry leaves distinct, and misses further points near the edges by about 1 meV.", "Each mass is that of one parabolic band with as many electrons and the same conductivity or Seebeck coefficient.", "The values without an axis are for grains of all orientations side by side. In so low a symmetry the axes are the conductivity's principal ones, which are found anew at each doping and temperature.", "While one sign of carrier conducts, the coefficient depends on how the relaxation time changes with energy, and not on its length. The second set of values has scattering in proportion to the density of states, which in doped crystals missed measurements by more, nearly always falling short, and sometimes had the wrong sign.", "The highest power factor is sought among the dopings of 10¹⁷ to 10²¹ per cm³ that give the coefficient the carriers' own sign, and leave the Fermi level within 0.5 eV of the gap.", "Doping only moves the Fermi level in the static crystal's bands, which is crude at 10²¹ per cm³. Phonon drag and polarons are left out, and whether the crystal can be so doped or so heated isn't calculated.", "The remaining notes are on the crystal's structure and ground state.", "r²SCAN puts Cu's and Ag's filled d levels too high, so such a compound's gap is typically 0.8 to 1.5 eV too narrow, and can close."], "structure": {"cell": {"a": 10.342, "b": 11.291, "c": 7.426, "beta": 127.8}, "sites": [["Ag", "2a", 0, 0, 0], ["Ag", "2b", 0, 0.4382, 0.5], ["Mo", "2a", 0, 0.5311, 0], ["Mo", "4c", 0.2258, 0.6935, 0.4706], ["Te", "2b", 0, 0.942, 0.5], ["Te", "4c", 0.2256, 0.7764, 1.0007], ["O", "4c", 0.0297, 0.6843, 0.8385], ["O", "4c", 0.0547, 0.4366, 0.8721], ["O", "4c", 0.0649, 0.2036, 0.3521], ["O", "4c", 0.1077, 0.9186, 0.8387], ["O", "4c", 0.161, 0.8304, 0.5577], ["O", "4c", 0.1973, 0.5911, 0.6166], ["O", "4c", 0.2141, 0.5794, 0.2598], ["O", "4c", 0.2323, 0.8232, 0.246]], "relaxed_in": "r²SCAN", "starting_structure": "a measured one from the Crystallography Open Database"}, "values": {"net_doping_per_cm3": [1e+18, 1e+19, 1e+20, 1e+21], "seebeck_coefficient_microvolt_per_K": {"300 K": [-597, -399, -207, -46], "600 K": [-690, -492, -295, -110], "900 K": [-751, -552, -355, -165]}, "seebeck_coefficient_with_scattering_by_density_of_states_microvolt_per_K": {"300 K": [-542, -345, -153, 20], "600 K": [-637, -438, -241, -49], "900 K": [-697, -498, -300, -104]}, "seebeck_coefficient_by_axis_microvolt_per_K": {"best conducting": {"300 K": [-595, -397, -204, -39], "600 K": [-683, -485, -288, -101], "900 K": [-740, -542, -344, -152]}, "second": {"300 K": [-597, -399, -206, -47], "600 K": [-688, -490, -293, -107], "900 K": [-745, -546, -349, -156]}, "third": {"300 K": [-606, -409, -217, -62], "600 K": [-711, -513, -317, -140], "900 K": [-786, -588, -391, -207]}}, "conductivity_over_relaxation_time_1e18_per_ohm_m_s": {"300 K": [0.011, 0.11, 1.0, 5.6], "600 K": [0.0051, 0.051, 0.48, 3.2], "900 K": [0.0027, 0.027, 0.26, 2.0]}, "conductivity_over_relaxation_time_by_axis_1e18_per_ohm_m_s": {"best conducting": {"300 K": [0.016, 0.16, 1.5, 7.7], "600 K": [0.0071, 0.071, 0.67, 4.3], "900 K": [0.0036, 0.036, 0.35, 2.7]}, "second": {"300 K": [0.012, 0.12, 1.1, 6.3], "600 K": [0.0056, 0.056, 0.53, 3.5], "900 K": [0.0029, 0.029, 0.28, 2.2]}, "third": {"300 K": [0.0048, 0.048, 0.46, 2.8], "600 K": [0.0025, 0.025, 0.24, 1.7], "900 K": [0.0015, 0.015, 0.15, 1.2]}}, "fermi_level_above_the_conduction_band_bottom_eV": {"300 K": [-0.12, -0.06, 0.01, 0.1], "600 K": [-0.32, -0.2, -0.08, 0.06], "900 K": [-0.55, -0.37, -0.19, 0.0]}, "conductivity_mass_in_electron_masses": {"300 K": [2.6, 2.6, 2.7, 5.0], "600 K": [5.6, 5.6, 5.8, 8.8], "900 K": [11, 11, 11, 14]}, "seebeck_mass_in_electron_masses": {"300 K": [2.2, 2.2, 2.2, 1.5], "600 K": [2.3, 2.3, 2.3, 2.0], "900 K": [2.4, 2.4, 2.4, 2.3]}, "highest_power_factor_over_relaxation_time_1e10_W_per_m_K2_s": {"300 K": 4.6, "600 K": 5.5, "900 K": 5.7}, "doping_at_that_power_factor_per_cm3": {"300 K": 2e+20, "600 K": 3e+20, "900 K": 7e+20}, "seebeck_coefficient_at_that_power_factor_microvolt_per_K": {"300 K": -171, "600 K": -193, "900 K": -195}, "gap_of_these_bands_eV": 2.12}, "ground_state": {"method": "r²SCAN", "program": "dft", "energy_above_hull_meV_per_atom": 8, "magnetic_order": "none"}, "notes_on_the_results": {"notes": ["The bands have a gap of 2.12 eV, against a gap of 2.18 eV without spin–orbit coupling.", "Within 0.3 eV of their bottom, the conduction bands have minima at the zone-boundary point k = (1, 0, −0.5) (one valley), at a point near k = (0.7, 0, −0.42) (2 valleys, in one spin–orbit branch, 0.17 eV higher), at the zone-boundary point k = (1, 0, −0.5) (one valley, in one spin–orbit branch, 0.20 eV higher) and at the zone-boundary point k = (1, 0, −0.5) (one valley, 0.28 eV higher). Here k is in the reciprocal axes of the conventional cell. Valleys with a barrier of under 15 meV between them count as one. Where the coupling parts the spins, a valley that is named for a point may lie beside it."]}, "run_times": {"this_property": ["r²SCAN+SOC single point with band energies, 2 runs (24 atoms, 3×3×3 k-mesh): 46 s (bands at 39 k-points) and 1.8 min (bands at 89 k-points) on 16 vCPUs (AMD EPYC).", "BoltzTraP2, band interpolation and Boltzmann transport (24 atoms, 36 bands, 88 irreducible k-points): 8 s on 4 vCPUs (Intel Xeon).", "BoltzTraP2, band interpolation and search for valleys (24 atoms, 36 bands, 88 irreducible k-points): 2 s on 4 vCPUs (Intel Xeon).", "Together these used 42 vCPU-minutes."]}}